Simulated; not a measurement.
{"formula": "Mn2S3", "space_group": "R-3", "property": "band gap", "method": {"name": "HSE06, without phonons or spin–orbit coupling", "program": "dft", "known_error": "In our tests HSE06 left no gap in two magnets that are measured to have one of about 1 eV or more."}, "notes": ["The calculation keeps the crystal's symmetry, so it could miss a gap that needs orbitals or charges to order, or atoms to pair.", "The remaining notes are on the crystal's structure and ground state.", "Without a U, r²SCAN can turn an insulating sulfide or selenide with moments into a metal, as r²SCAN did GaV₄S₈ in our tests, though most such metals had no gap in HSE06 either.", "r²SCAN can give a metal moments that are too large, or that the real one lacks, and can choose the wrong order.", "r²SCAN's large moments on Mn made several metals' volumes over 5% too large in our tests."], "caution": "The crystal's structure or ground state is in some doubt; see the notes after the results.", "structure": {"cell": {"a": 6.017, "c": 17.621}, "sites": [["Mn", "3a", 0, 0, 0], ["Mn", "3b", 0, 0, 0.5], ["Mn", "6c", 0, 0, 0.1708], ["S", "18f", 0.0167, 0.3432, 0.7573]], "relaxed_in": "r²SCAN", "starting_structure": "a calculated one from the Alexandria database"}, "values": {"band_gap_eV": 0.0}, "ground_state": {"method": "r²SCAN", "program": "dft", "energy_above_hull_meV_per_atom": 39, "band_gap_eV": 0.0, "magnetic_order": "antiferromagnetic"}, "notes_on_the_results": {"notes": ["The valence and conduction bands overlap, by at least 0.24 eV.", "The remaining notes are on the crystal's structure and ground state.", "In its magnetic order, a distortion strains the crystal by up to 1.2% and shifts atoms by up to 0.04 Å, which is averaged out in the structure that is given."]}, "run_times": {"this_property": ["HSE06 single point with band energies, 2 runs (20 atoms, 48 k-points, bands at 11 k-points, spin-polarised): 65 to 72 s each on 32 vCPUs (AMD EPYC).", "PBEsol+U single point, 6 runs (20 atoms, 8 k-points, spin-polarised): 10 to 20 s each on 4 vCPUs (AMD EPYC), summing to 82 s.", "PBEsol+U search for the lowest filling of the orbitals (20 atoms, 8 k-points, spin-polarised, light settings): 28 s on 4 vCPUs (AMD EPYC).", "Together these used 80 vCPU-minutes."]}}